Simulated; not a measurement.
{"formula": "TmCrCl6", "space_group": "C2", "property": "effective masses", "method": {"name": "r²SCAN+U+rVV10 without spin–orbit coupling or phonons, as the bare bands' conductivity masses, averaged over each edge's carriers at 300 K", "program": "Our DFT code and BoltzTraP2 26.3.1"}, "notes": ["The layers lie in the ab plane.", "A carrier's mass is the harmonic mean over directions.", "The distance to the next band is the least at one k-point, among the states within 0.1 eV of the edge.", "A density-of-states mass is that of one band with both spins which would hold as many carriers.", "Real 4f levels, which are left out, can lie within the gap, and then take the place of a band edge.", "The moments are held in their order, which a real crystal may have lost at 300 K. Another order, even of nearly the same energy, can halve or double a heavy mass.", "These masses can depend strongly on the U, and with the same U two codes differed by a quarter in one of our tests. Real carriers in such a crystal may hop as small polarons, which are left out.", "Coordinates of k are in the reciprocal axes of the conventional cell.", "The remaining notes are on the crystal's structure and ground state.", "Tm is calculated as trivalent, with its 4f electrons held in the core, so their moment and levels are left out. Its PAW file is pslibrary's, regenerated with an added f projector that was set by agreement with VASP.", "Tm's empty 4f level may really lie below the conduction band, and narrow the gap.", "In our tests on five chlorides and bromides, the gap in r²SCAN with a U was up to 1.5 eV too narrow.", "r²SCAN+U+rVV10 can choose the wrong magnetic order, or give one to a crystal that really has none."], "caution": "Some of these results are doubtful; see the notes after them.", "values": {"electron_mass_mₑ": 4.7, "electron_masses_by_direction_mₑ": {"at 6° from [101]": 2.1, "along b": 7.6, "at 5° from [10−1]": 33}, "electron_mass_within_layers_mₑ": 7.3, "electron_density_of_states_mass_mₑ": 5.0, "effective_density_of_conduction_states_at_300_K_per_cm3": 2.8e+20, "conduction_bottom_at": "zone-boundary point k = (0, 1, 0.5)", "distance_to_the_next_conduction_band_of_its_spin_eV": 0.05, "distance_to_the_conduction_bottom_of_the_other_spin_eV": 1.16, "hole_mass_mₑ": 3.7, "hole_masses_by_direction_mₑ": {"at 5° from [101]": 1.9, "at 3° from [10−1]": 4.8, "along b": 14}, "hole_mass_within_layers_mₑ": 5.5, "hole_density_of_states_mass_mₑ": 3.8, "effective_density_of_valence_states_at_300_K_per_cm3": 1.9e+20, "valence_top_at": "near k = (0.52, 0, −0.53)", "distance_to_the_next_valence_band_of_its_spin_eV": 0.1, "distance_to_the_valence_top_of_the_other_spin_eV": 0.3}, "structure": {"cell": {"a": 6.327, "b": 10.944, "c": 6.195, "beta": 109.76}, "sites": [["Tm", "2a", 0, 0, 0], ["Cr", "2a", 0, 0.6674, 0], ["Cl", "4c", 0.2245, 0.8201, 0.2412], ["Cl", "4c", 0.2265, 0.6653, 0.7659], ["Cl", "4c", 0.2338, 0.5167, 0.2385]], "relaxed_in": "r²SCAN+U+rVV10 (U = 1 eV on Cr)", "starting_structure": "a calculated one from the Open Quantum Materials Database"}, "ground_state": {"method": "r²SCAN+U+rVV10", "program": "our DFT code", "energy_above_hull_meV_per_atom": 15, "magnetic_order_without_4f_moments": "ferromagnetic", "kind_of_order_is_decided_in_this_method": false}, "notes_on_the_results": {"notes": ["The remaining notes are on the crystal's structure and ground state.", "The magnetic order is undecided, since the lowest states are too close to rank with confidence.", "The gap depends on the order: in r²SCAN+U+rVV10 and on the same k-points, another state, with opposed spins and no net moment, has a gap that is 0.24 eV wider."], "on_the_method": {"known_error": "We have no test on magnets or on bands as narrow as its electrons' and holes', whose masses depend strongly on the functional and the U, and whose real carriers often hop as small polarons."}}, "run_times": {"this_property": ["Our DFT code, r²SCAN+U+rVV10 single point with band energies, 5 runs (8 atoms, 192 k-points, spin-polarised): from 9 s (bands at 1 k-point) to 51 s (bands at 320 k-points) on 16 vCPUs, summing to 3.0 min.", "BoltzTraP2, band interpolation and Boltzmann transport (8 atoms, 8 bands, 347 irreducible k-points): 5 s on 4 vCPUs (AMD EPYC).", "Together these used 49 vCPU-minutes."]}}